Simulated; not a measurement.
{"what": "The least recoil energy that knocks Cl off a surface, as in sputtering and in the ion step of plasma atomic layer etching", "surface": "a rearranged form of amorphous Al₂O₃ with OH, then modified (added HCl: 4 in the cell, or 3.6 per nm²)", "kick": "It's given to the Cl atom, along the outward normal.", "series": "Other records change the material, its ending, the modifier, its coverage, the kicked atoms or the angle.", "method": "Born–Oppenheimer molecular dynamics in plane-wave PAW DFT, with r²SCAN in VASP, a cutoff of 400 eV and no dipole correction. It has Γ alone, Gaussian smearing of 0.08 eV, whose free energy it follows, and the PAW files Al, Cl, H and O.", "search": "The kicked atoms are given one common velocity, and the rest start still, at 0 K. Velocity Verlet moves them on VASP's forces, with no thermostat and a time step that keeps each move under about 0.1 Å. As bonds stretch, the electrons are solved again from spin-polarised starts, and a lower state is taken. A trial near the threshold then goes back to about where that state became the lower. The energy that it still gains is added to the outward motion of the kicked atoms and their ligands. A trial ends once the leading atom has turned back, or has come clear, with whatever it carries, by 2.5 Å more than the covalent radii's sum and at least 4 Å, or by 0.8 Å less once it's over the whole slab and pulled by under 0.2 eV/Å. One that does neither in 1.6 ps or 700 steps, or that nears the slab's next image, counts as not leaving. One that is clear counts as leaving if it has energy to spare. That is its kinetic energy along the normal, less the binding that remains and the numerical drift of the total energy, of which a hot molecule, or one with atoms that weren't kicked, is charged only its rise's share. The binding comes from the slab and the fragment calculated apart, each neutral and as it stands. Kicks are tried until one that takes it off and one that doesn't lie within 6%. That assumes that a stronger kick never does less, which can fail where the atom runs into others or can take them with it. Where that seemed likely, a weaker kick was tried too.", "limits": "This is one site and one direction, and counts only the first flight. What leaves is taken to be neutral, and the electrons stay in their lowest state that was found. Their total spin is free to change, which a real flight may be too quick for, and would then cost more. There are no vibrations, which would spread the threshold, and no spin–orbit coupling, which would lower it for a heavy open-shell atom. It isn't the ion energy at which sputtering begins, since an ion passes on only part of its energy, and that has to be turned outwards.", "check_against_measurements": "Three thresholds in r²SCAN were checked against electron-beam damage. A threshold's largest part is the energy to free an atom, which was checked by 24 elements' cohesive energies, without zero-point or spin–orbit terms. In r²SCAN those are a mean of 0.36 eV (6%) off, and the differences between elements 0.51 eV (25%), of which 94% have the right sign. The three thresholds meet the marks that were set beforehand, and those differences miss theirs, of 20%. Neither check has a surface of this sort, so it's unchecked.", "slab": "Al₃₆Cl₄H₁₈O₆₁, over 111 Å². The slab was cut from a glass that the learned potential PET-MAD-S 1.6 quenched from the melt, and that r²SCAN+rVV10 relaxed to zero stress. Its lower part is held, and carries three split water molecules. That potential placed the water, and annealed the slab, and r²SCAN+rVV10 then chose among several forms. This is one patch of 1.1 nm² of one glass, whose sites differ from each other and from other patches'. All that, and any count in its name, describes the surface as it was first made. A further search with nothing added, on learned potentials and then in DFT, found a rearranged form, which is the start here. Its energy against the first, in eV a cell, is -0.96 in r²SCAN+rVV10, -0.97 in RPBE and -1.06 in rev-vdW-DF2. Back bonds broken: 7 Al–O. New ones: 8 Al–O. It has 2 fewer OH and 1 more H₂O. Some H has gone into the slab, down to 3.7 Å under its top cation. A real surface needn't have this form. The modified layer is the lowest, in r²SCAN+rVV10 in our DFT code, of those that learned potentials proposed after 6,779 trial structures. A plasma leaves a layer that is less ordered, and often thicker. Its lattice is r²SCAN+rVV10's, from our DFT code. Its free atoms were relaxed in r²SCAN in VASP, to a largest force of 0.02 eV/Å.", "threshold_in_r²SCAN": {"eV": 6.64, "between_eV": [6.594, 6.957], "found": "where the spare energy vanishes, by interpolation", "the_Cl_leaves_just_above_it_as": "Cl", "ratio_to_the_frozen_removal_energy": 1.21}, "the_kicked_atoms": {"about": "In r²SCAN, before the kick. Bonds are judged by distance, up to 1.25 times the covalent radii's sum, but none is counted between a compound's cations, and only one for an H on a non-metal. Bader's charges scatter by about 0.1 e between like atoms.", "kicked_mass_Da": 35.5, "depth_of_the_Cl_under_the_highest_atom_Å": 0.0, "bonds_to_the_rest_Å": "none", "nearest_contact": "Cl–H, at 1.91 Å. With no bond by that rule, it may still be held by its charge or by hydrogen bonds.", "Bader_charges_e": {"the_kicked_Cl": -0.72}, "the_slab's_gap_on_these_k_points_eV": 4.69}, "frozen_removal_energy": {"about": "The energy to take the kicked atoms far away with every atom frozen, theirs and the slab's, as single points on the r²SCAN structure. The slab and the free atoms are each neutral, and each the lowest that a few starting spins led to. The other methods start from r²SCAN's electronic states, and only rVV10 has long-range dispersion. Nothing relaxes, so it's more than a desorption energy.", "eV": {"r²SCAN": 5.49, "r²SCAN+rVV10": 5.56, "PBEsol": 5.58, "RPBE": 5.1, "HSE06": 5.47}, "the_methods": "agree that it costs energy", "spread_eV": 0.48, "spread_%_of_r²SCAN's": 8.8, "moments_in_r²SCAN_μB": {"free Cl": 1, "the slab that is left": 1.0}}, "trials_in_r²SCAN": [{"kick_eV": 3.65, "outcome": "the Cl turned back, while still moving fast sideways", "after_fs": 208, "steps_calculated": 145, "highest_rise_Å": 3.11, "drift_of_the_total_energy_%_of_the_kick": 3.9}, {"kick_eV": 6.594, "outcome": "Cl comes clear, but would fall back", "after_fs": 106, "steps_calculated": 71, "highest_rise_Å": 4.74, "kinetic_energy_along_the_normal_eV": 1.98, "binding_that_remains_eV": 1.94, "spare_eV": -0.05, "gained_by_changes_of_spin_state_eV": 0.01, "drift_of_the_total_energy_%_of_the_kick": 1.4}, {"kick_eV": 6.957, "outcome": "Cl leaves", "after_fs": 97, "steps_calculated": 65, "highest_rise_Å": 4.61, "kinetic_energy_along_the_normal_eV": 2.41, "binding_that_remains_eV": 1.96, "spare_eV": 0.37, "drift_of_the_total_energy_%_of_the_kick": 1.3}, {"kick_eV": 7.98, "outcome": "Cl leaves", "after_fs": 81, "steps_calculated": 55, "highest_rise_Å": 4.38, "kinetic_energy_along_the_normal_eV": 3.6, "binding_that_remains_eV": 2.01, "spare_eV": 1.51, "drift_of_the_total_energy_%_of_the_kick": 1.0}], "the_slowest_flight_that_left": {"about": "In r²SCAN, after the kick of 6.957 eV. The rise, the kinetic energy and the pull are along the normal, for the centre of mass of the kicked atoms with any ligands that hung on them, less any that have broken away. Their moment is that within the PAW spheres, which hold only part of it.", "columns": ["fs", "rise_Å", "kinetic_energy_eV", "the_cell's_potential_energy_eV", "pull_back_eV_per_Å", "moment_μB"], "rows": [[8.68, 0.53, 6.6, 0.34, 1.12, 0.0], [17.68, 1.05, 5.93, 0.91, 1.35, 0.0], [26.68, 1.55, 5.26, 1.53, 1.3, 0.0], [35.68, 2.02, 4.67, 2.09, 1.21, 0.0], [46.18, 2.53, 4.07, 2.62, 1.15, 0.0], [56.68, 3.01, 3.55, 3.07, 1.0, 0.0], [68.68, 3.52, 3.08, 3.49, 0.82, 0.0], [82.18, 4.05, 2.7, 3.88, 0.62, 0.0], [95.68, 4.55, 2.43, 4.16, 0.45, 0.0]], "hardest_pull_eV_per_Å": 1.37, "at_a_rise_of_Å": 1.22, "as_Cl_comes_clear": {"angle_from_the_normal_deg": 18, "kinetic_energy_of_its_sideways_motion_eV": 0.25, "kinetic_energy_of_the_slab_eV": 0.2, "largest_move_of_an_atom_of_the_slab_Å": 1.09}}, "least_energy_of_a_particle_that_could_give_the_kick": {"about": "By the kinematics of one elastic head-on collision, from the r²SCAN threshold. They hold only for one direct hit from behind the atom, as by an electron that has crossed a thin foil, and aren't thresholds for a plasma's ions.", "an_ion_eV": {"He": 18.2, "Ne": 7.18, "Ar": 6.66, "Kr": 7.95, "Xe": 9.92}, "an_electron_keV": 97.9}, "tests_of_the_method": {"The frozen removal energy in r²SCAN on a shifted 2×2 mesh": {"eV": 5.56, "difference_eV": 0.07, "difference_%": 1.3}}, "structure": {"about": "In Å, with atoms counted from 0.", "cell": [[10.363, 0.0, 0.0], [-0.074, 10.699, 0.0], [0.0, 0.0, 25.7]], "symbols": ["Al", "Al", "O", "O", "O", "Al", "O", "Al", "O", "O", "O", "Al", "O", "O", "O", "Al", "O", "Al", "Al", "Al", "Al", "O", "O", "O", "O", "Al", "O", "O", "O", "Al", "O", "Al", "O", "Al", "Al", "O", "O", "O", "O", "Al", "O", "O", "Al", "O", "H", "H", "O", "H", "H", "O", "H", "H", "Al", "Al", "O", "O", "O", "O", "O", "Al", "O", "Al", "Al", "O", "O", "Al", "O", "Al", "Al", "Al", "O", "Al", "O", "O", "Al", "O", "O", "Al", "Al", "O", "Al", "O", "Al", "Al", "Al", "Al", "Al", "O", "O", "O", "O", "O", "O", "O", "O", "O", "O", "O", "O", "H", "O", "O", "O", "O", "H", "Cl", "H", "H", "Cl", "Cl", "H", "H", "H", "H", "H", "H", "H", "Cl", "H"], "positions": [[1.776, 5.05, 4.104], [1.059, 2.227, 4.485], [7.309, 9.059, 3.923], [9.895, 2.857, 3.856], [2.843, 6.349, 4.106], [8.641, 10.293, 4.097], [2.407, 3.369, 4.13], [9.449, 4.684, 4.081], [7.394, 1.112, 4.008], [9.609, 8.793, 4.656], [0.419, 4.942, 5.326], [3.141, 7.388, 5.432], [5.21, 2.731, 4.013], [3.776, 9.044, 5.201], [1.708, 0.529, 4.281], [8.071, 7.672, 4.858], [9.387, 0.712, 5.424], [8.473, 2.212, 4.85], [3.864, 3.176, 5.336], [5.698, 9.097, 4.78], [2.936, 10.63, 5.5], [1.593, 7.613, 6.329], [4.031, 1.361, 5.509], [7.882, 4.029, 4.639], [8.667, 6.339, 3.703], [10.305, 8.272, 6.16], [9.011, 7.104, 6.36], [6.329, 7.542, 5.528], [4.096, 6.629, 6.674], [0.954, 4.024, 6.782], [0.801, 2.328, 6.245], [0.226, 0.58, 6.739], [2.728, 4.054, 6.619], [5.694, 1.061, 4.626], [6.879, 4.149, 6.114], [1.936, 10.629, 6.955], [9.971, 9.604, 7.252], [5.972, 10.427, 5.972], [5.134, 4.168, 6.174], [5.875, 6.843, 7.183], [7.274, 5.504, 7.122], [7.605, 2.534, 6.503], [4.009, 4.947, 7.604], [0.467, 5.129, 2.828], [0.559, 4.656, 2.0], [9.216, 6.821, 3.071], [5.081, 10.394, 3.52], [5.632, 10.403, 2.731], [5.85, 3.325, 3.611], [9.748, 10.666, 2.761], [9.607, 0.713, 2.198], [1.074, 0.032, 3.696], [8.957, 5.978, 7.768], [1.748, 7.192, 8.049], [10.004, 4.476, 7.875], [5.279, 5.79, 8.621], [2.526, 5.71, 8.592], [9.765, 1.325, 8.244], [0.054, 7.066, 8.529], [6.008, 10.048, 7.683], [4.164, 3.382, 8.658], [10.142, 4.259, 9.685], [2.738, 10.31, 8.497], [8.609, 5.597, 9.619], [2.406, 8.598, 8.914], [9.107, 9.964, 8.77], [6.207, 8.345, 8.256], [7.969, 1.807, 8.078], [6.073, 2.825, 10.609], [0.536, 1.622, 9.799], [4.534, 10.49, 8.618], [4.933, 6.003, 11.342], [2.174, 11.731, 9.331], [6.826, 2.658, 9.055], [3.091, 2.558, 9.862], [3.256, 4.054, 11.11], [8.583, 8.514, 9.728], [6.835, 8.455, 9.989], [2.605, 8.318, 10.69], [7.589, 0.043, 8.304], [8.764, 2.557, 12.084], [-0.764, 2.745, 10.506], [2.246, 5.302, 10.29], [4.772, 0.015, 10.464], [7.079, 10.914, 12.271], [9.862, 7.093, 10.288], [7.58, 5.626, 11.115], [1.486, 12.265, 11.625], [10.93, 5.554, 10.647], [3.313, 6.693, 10.92], [3.491, -0.94, 11.098], [7.07, 1.994, 11.772], [8.302, 4.364, 12.231], [8.831, 6.836, 11.809], [1.432, 3.335, 9.494], [8.873, 0.738, 12.471], [4.588, 1.77, 10.636], [6.027, 4.594, 10.936], [6.345, 7.046, 10.927], [5.043, 2.969, 8.503], [10.179, 10.603, 10.087], [0.85, 8.189, 11.106], [6.323, 10.021, 10.806], [7.689, 9.166, 13.041], [5.954, 5.189, 8.971], [0.143, 9.318, 13.736], [8.622, 9.198, 13.466], [9.578, 0.247, 12.947], [5.45, 10.93, 13.697], [10.34, 2.961, 13.686], [8.489, 7.613, 12.275], [1.953, 11.434, 11.837], [10.439, 9.992, 10.793], [1.082, 12.654, 12.452], [3.234, 3.919, 12.07], [8.988, 4.794, 12.766], [0.619, 8.399, 12.065], [4.819, 5.884, 13.482], [7.036, 8.867, 13.697]], "held_atoms": [0, 1, 2, 3, 4, 5, 6, 7, 8, 9, 10, 11, 12, 13, 14, 15, 16, 17, 18, 19, 20, 21, 22, 23, 24, 25, 26, 27, 28, 29, 30, 31, 32, 33, 34, 35, 36, 37, 38, 39, 40, 41, 42, 43, 44, 45, 46, 47, 48, 49, 50, 51], "kicked_atoms": [105], "direction_of_the_kick": [0, 0, 1], "moves_of_over_0.2_Å_by_the_end_of_the_trial_at_6.957_eV": {"O 95": [0.05, -0.03, 0.27], "O 103": [0.19, -0.15, 0.76], "Cl 105": [-0.71, 0.07, 4.61], "H 106": [-0.11, -0.1, 1.08], "H 107": [-0.16, 0.28, 0.6], "H 116": [0.11, -0.6, 0.02], "H 118": [0.02, -0.12, 0.55]}}, "notes_on_the_results": {"doubts": ["The Cl is an ion on the surface, by its Bader charge, and what leaves is taken to be neutral. Unless a proton moves, much of the threshold is the cost of moving an electron."]}, "run_times": ["r²SCAN relaxation in VASP (119 atoms): 494 s on 32 vCPUs (AMD EPYC).", "single point in VASP (r²SCAN), 7 runs (118 to 119 atoms): 106 to 642 s each on 32 vCPUs (AMD EPYC).", "single points of a free atom or molecule in VASP, in several spin states (r²SCAN) (1 atoms): 31 s on 16 vCPUs (AMD EPYC).", "a leg of a r²SCAN trajectory in VASP, 5 runs (119 atoms): 399 to 4,534 s each on 32 vCPUs (AMD EPYC, Intel Xeon).", "single points in VASP (r²SCAN, r²SCAN+rVV10, PBEsol, RPBE), 2 runs (118 to 119 atoms): 134 to 336 s each on 32 vCPUs (AMD EPYC).", "single points of a free atom or molecule in VASP, in several spin states (r²SCAN, r²SCAN+rVV10, PBEsol, RPBE) (1 atoms): 41 s on 16 vCPUs (AMD EPYC).", "r²SCAN single point in VASP, with Bader's charges by critic2 (119 atoms): 85 s on 32 vCPUs (AMD EPYC).", "single points in VASP (r²SCAN, HSE06), 2 runs (118 to 119 atoms): 439 to 682 s each on 32 vCPUs (AMD EPYC).", "single points of a free atom or molecule in VASP, in several spin states (r²SCAN, HSE06) (1 atoms): 42 s on 16 vCPUs (Intel Xeon)."]}